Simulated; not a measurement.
{"formula": "Tl3Sr2USe6", "space_group": "C2/m", "property": "altermagnetism and spin splitting", "method": {"name": "r²SCAN+rVV10", "program": "dft", "known_error": "Its classing of a given order agreed with a second analysis for all 137 antiferromagnets in our tests, so it is as sure as the calculated order and structure."}, "notes": ["In the calculated order, spins are opposed in half of the U–U pairs at 7.50 Å and in all at 7.54 Å. The real crystal's pattern can be another.", "The values leave out spin–orbit coupling.", "The remaining notes are on the crystal's structure and ground state.", "A partly filled 5f shell has several states in r²SCAN, and a calculation can end in one that is up to 0.1 eV per atom above the lowest, with another gap and another ranking of the magnetic orders.", "The moments on uranium are the spins alone, without the orbital moment, which opposes the spin and is usually as large or larger. The real moments on uranium, and their order, may be quite different, or they may vanish.", "r²SCAN puts the filled 5f levels of uranium too high and the empty ones too low, so the real gap may be much wider than r²SCAN's.", "r²SCAN+rVV10 can choose the wrong magnetic order, or give one to a crystal that really has none."], "values": {"is_altermagnet": false, "largest_spin_moment_within_a_sphere_μB": 1.38}, "structure": {"cell": {"a": 7.541, "b": 12.972, "c": 7.931, "beta": 108.09}, "sites": [["Tl", "2a", 0, 0, 0], ["Tl", "4g", 0, 0.3299, 0], ["Sr", "4h", 0, 0.1656, 0.5], ["U", "2d", 0, 0.5, 0.5], ["Se", "4i", 0.2734, 0, 0.721], ["Se", "8j", 0.2205, 0.35, 0.7107]], "relaxed_in": "r²SCAN+rVV10", "starting_structure": "a calculated one from the Alexandria database"}, "ground_state": {"method": "r²SCAN+rVV10", "program": "dft", "energy_above_hull_meV_per_atom": 0, "magnetic_order": "antiferromagnetic"}, "notes_on_the_results": {"notes": ["It isn't an altermagnet, since a translation takes one spin's atoms to the other's, which makes the two spins' bands the same at every k-point. None of the orders that were searched is one."]}}